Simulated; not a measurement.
{"material": "Al0.75Sc0.25N with La on 16.7% of the cation sites, as a (0001) film at -2% biaxial strain", "series": ["Wurtzites with 8 La on cation sites, in a cell of 48 formula units, as a film at -2% strain: the host changes", "Al0.75Sc0.25N with 8 X on cation sites, in a cell of 48 formula units, as a film at -2% strain: the element X changes", "Al0.75Sc0.25N with n La on cation sites, in a cell of 48 formula units, as a film at -2% strain: the number n changes", "Al0.75Sc0.25N with 8 La on cation sites, in a cell of 48 formula units, as a film: the strain changes"], "method": "Plane-wave PAW DFT in our DFT code, with static nuclei, in a neutral periodic cell of 48 formula units, Al28Sc12La8N48. Structures were searched with the learned potential PET-MAD, which also proposed the steps, and relaxed on r²SCAN+rVV10's forces at the k-point (¼, ¼, ¼). Values in r²SCAN, PBEsol and LDA are each relaxed again in that functional, on its own lattice, and HSE06's are single points on the r²SCAN+rVV10 structures. Energies, gaps and charges are taken on four k-points that include Γ, after a search for lower electronic states, which also tries spin in the main method, and in the others if the gap is narrow. A gap is between the last filled and the first empty level there, a defect's included. The smooth cutoff is centred at 570 eV, or 510 eV in HSE06. The film is a bulk cell with no surfaces, whose plane is held at this strain from the same composition's stress-free wurtzite phase (positive is tensile). Its height is free. The cations are in one fixed quasi-random arrangement. Coordinations are Hoppe's effective ones, with their weighted bond lengths. The layered structure is the wurtzite's own cell, relaxed with each column's mean buckling held at zero, so it needn't be a minimum. Two cells' levels are lined up by the mean electrostatic potential at their N atoms. There is no vibrational, surface or interface energy.", "known_errors": ["The checks against measurements give mean differences, for r²SCAN+rVV10 unless another method is named. Our marks were set beforehand. A value's is in brackets, and changes between compositions or stresses have to be within 50% of their size, with 80% going the right way.", "The lattice constant a, against AlScN and GaScN films: 0.8% off on 13 values (mark 1%); the changes are 31% off; 9 of 9 go the right way. This met our marks.", "The ratio c/a, against AlScN, AlBN, GaScN and ZnMgO films: 0.9% off on 20 values (mark 1.5%); the changes are 33% off; 12 of 12 go the right way. This met our marks.", "The HSE06 gap, against AlScN, AlBN, AlYN and ZnMgO films: 12% off on 13 values (mark 10%); the changes are 39% off; 7 of 8 go the right way. This missed our marks.", "The dopant's share past which rock salt is lower than wurtzite, against where it first appears in films: 33% off on 4 values (mark 25%). This missed our marks. It's 49% against 35 to 40% in AlScN, 37% against 58% in ZnMgO, and 19% against 30% in AlCrN.", "Other dopants weren't checked, nor the effects of vacancies or strain.", "VASP's r²SCAN+rVV10 differs by 1% on 7 energies (of 339 meV per formula unit on average).", "In undoped crystals, on 33 energies (of 350 meV per formula unit on average), the differences from the RPA are 3% for r²SCAN+rVV10, 5% for r²SCAN, 9% for PBEsol, 6% for LDA and 4% for HSE06.", "A doped cell's stress-free phases are searched twice, the second time harder. So a lower form may remain.", "Another quasi-random arrangement of the dopants changed 36 energies between phases by 5% on average, and 27 meV per formula unit at most."], "energy_over_the_wurtzite_phase_meV_per_formula_unit": {"layered hexagonal (held flat)": {"r²SCAN+rVV10": 381.8, "r²SCAN": 374.3, "PBEsol": 359.3, "LDA": 366.9, "HSE06": 379.7, "methods_agree_on_the_sign": "yes"}}, "lowest_of_these": {"r²SCAN+rVV10": "wurtzite", "r²SCAN": "wurtzite", "PBEsol": "wurtzite", "LDA": "wurtzite", "HSE06": "wurtzite"}, "changes": {"from": "Al0.75Sc0.25N with La on 16.7% of the cation sites, as a (0001) film at 0% biaxial strain", "the layered hexagonal (held flat) phase's energy over the wurtzite phase's, in meV per formula unit": {"r²SCAN+rVV10": 73.5, "r²SCAN": 66.2, "PBEsol": 88.2, "LDA": 91.8, "HSE06": 71.6, "methods_agree_on_the_sign": "yes"}, "the wurtzite phase's gap, in eV": {"r²SCAN+rVV10": 0.01, "r²SCAN": 0.0, "PBEsol": 0.0, "LDA": 0.0, "HSE06": 0.01, "methods_agree_on_the_sign": "too close to tell"}, "the wurtzite phase's last filled and first empty levels, in eV": {"HSE06": [0.0, 0.01]}}, "phases": {"wurtzite": {"search": "PET-MAD relaxed 17 starts, of which 17 kept this phase, and r²SCAN+rVV10 refined 1.", "r²SCAN+rVV10": {"a_A": 3.296, "c_A": 5.314, "c_over_a": 1.612, "mean_u": 0.3838, "least_and_most_buckling_of_a_column_A": [0.27, 0.81], "volume_per_cation_site_A3": 25.0, "by_element": {"Al": {"coordination": 3.9, "bond_A": 1.91, "bader_charge_e": 2.48}, "La": {"coordination": 4.0, "bond_A": 2.332, "bader_charge_e": 1.78}, "Sc": {"coordination": 4.0, "bond_A": 2.094, "bader_charge_e": 1.87}, "N": {"coordination": 3.4, "bond_A": 1.957, "bader_charge_e": -2.21}}, "mean_stress_in_the_plane_GPa": -4.8}, "r²SCAN": {"a_A": 3.302, "c_A": 5.326}, "PBEsol": {"a_A": 3.3, "c_A": 5.297}, "LDA": {"a_A": 3.273, "c_A": 5.251}, "gap_eV": {"r²SCAN+rVV10": 2.51, "r²SCAN": 2.54, "PBEsol": 2.08, "LDA": 2.11, "HSE06": 3.29}}, "layered hexagonal (held flat)": {"r²SCAN+rVV10": {"a_A": 3.296, "c_A": 5.418, "c_over_a": 1.644, "mean_u": 0.5, "least_and_most_buckling_of_a_column_A": [0.0, 0.0], "volume_per_cation_site_A3": 25.5, "by_element": {"Al": {"coordination": 3.5, "bond_A": 1.854, "bader_charge_e": 2.47}, "La": {"coordination": 3.8, "bond_A": 2.361, "bader_charge_e": 1.81}, "Sc": {"coordination": 4.0, "bond_A": 2.079, "bader_charge_e": 1.86}, "N": {"coordination": 3.0, "bond_A": 1.904, "bader_charge_e": -2.21}}, "mean_stress_in_the_plane_GPa": -10.4}, "r²SCAN": {"a_A": 3.302, "c_A": 5.493}, "PBEsol": {"a_A": 3.3, "c_A": 5.328}, "LDA": {"a_A": 3.273, "c_A": 5.242}, "gap_eV": {"r²SCAN+rVV10": 2.08, "r²SCAN": 2.15, "PBEsol": 1.68, "LDA": 1.62, "HSE06": 2.82}, "last_filled_and_first_empty_levels'_shifts_from_the_wurtzite_phase_eV": {"HSE06": [0.22, -0.25]}}}, "r²SCAN+rVV10_structure_of_the_wurtzite_phase": {"cell_A": [[9.889, 0.0, 0.0], [0.0, 11.419, 0.0], [0.0, 0.0, 10.628]], "fractional_positions": {"Al": "0.0055 0.0005 0.0038; 0.1648 0.2398 0.0222; 0.9971 0.1575 0.2464; 0.1680 0.4142 0.2231; 0.9955 0.0036 0.4946; 0.9985 0.1471 0.7507; 0.0040 0.4903 0.0189; 0.1666 0.9293 0.2523; 0.0051 0.5138 0.5068; 0.1546 0.7631 0.5171; 0.9997 0.6751 0.7579; 0.1594 0.9208 0.7485; 0.3479 0.1645 0.2512; 0.4996 0.4069 0.2621; 0.5162 0.2501 0.4880; 0.3401 0.4983 0.0190; 0.4945 0.7541 0.0119; 0.5033 0.9262 0.2476; 0.4832 0.7518 0.4899; 0.4910 0.9166 0.7571; 0.8527 0.2386 0.0013; 0.6703 0.1712 0.2388; 0.8372 0.2446 0.4947; 0.6742 0.1564 0.7569; 0.8389 0.7582 0.0158; 0.8345 0.9335 0.2424; 0.6515 0.4943 0.4853; 0.8466 0.9195 0.7727", "La": "0.1744 0.2593 0.4794; 0.1686 0.4161 0.7850; 0.0186 0.6717 0.2565; 0.6629 0.0206 0.5100; 0.8323 0.4010 0.7289; 0.6754 0.4790 0.0063; 0.8058 0.7559 0.5072; 0.6540 0.6744 0.7735", "Sc": "0.1688 0.7519 0.9811; 0.3227 0.9911 0.0090; 0.4926 0.2493 0.9953; 0.3350 0.9864 0.4873; 0.3330 0.1552 0.7502; 0.4894 0.4064 0.7177; 0.3381 0.6850 0.2466; 0.3293 0.5178 0.4714; 0.3338 0.6731 0.7348; 0.6684 0.9981 0.9817; 0.8384 0.3951 0.2701; 0.6581 0.6724 0.2311", "N": "0.0073 0.0029 0.1846; 0.1708 0.2394 0.2082; 0.9804 0.1583 0.4247; 0.1481 0.4503 0.4084; 0.9975 0.9932 0.6850; 0.1525 0.2282 0.7000; 0.0071 0.1584 0.9417; 0.1754 0.4111 0.0105; 0.9951 0.4813 0.1900; 0.1901 0.7858 0.1676; 0.0071 0.6729 0.4726; 0.1466 0.9169 0.4357; 0.0067 0.5273 0.6837; 0.1553 0.7614 0.7033; 0.9879 0.6516 0.9523; 0.1520 0.9247 0.9254; 0.3346 0.0058 0.2095; 0.5018 0.2520 0.1917; 0.3754 0.1559 0.4291; 0.4963 0.4044 0.4411; 0.3293 0.9866 0.6927; 0.5218 0.2254 0.6713; 0.3181 0.1639 0.9501; 0.4634 0.4129 0.9176; 0.3465 0.4969 0.2019; 0.4957 0.7749 0.1832; 0.3111 0.6975 0.4467; 0.5025 0.8995 0.4208; 0.3306 0.5074 0.6630; 0.4905 0.7765 0.6657; 0.3510 0.6546 0.9457; 0.4873 0.9006 0.9338; 0.6627 0.0099 0.1932; 0.8395 0.2296 0.1781; 0.6791 0.2043 0.4126; 0.8419 0.4181 0.4718; 0.6681 0.9899 0.7477; 0.8333 0.2010 0.6689; 0.6827 0.1838 0.9324; 0.8797 0.3927 0.9474; 0.6635 0.4818 0.2204; 0.8279 0.7753 0.1948; 0.6147 0.6473 0.4280; 0.8473 0.9349 0.4184; 0.6467 0.5015 0.6631; 0.8502 0.7652 0.7269; 0.6682 0.6839 0.9986; 0.8526 0.9149 0.9524"}}, "run_times": ["one phase's search with PET-MAD, and its r²SCAN+rVV10 relaxations in our DFT code, 2 runs (96 atoms): 244 to 362 s each on 4 vCPUs (AMD EPYC).", "one phase's r²SCAN+rVV10 relaxations in our DFT code as a clamped film, with starts and steps from PET-MAD (96 atoms): 183 s on 8 vCPUs (Intel Xeon).", "one route's r²SCAN+rVV10 relaxations and elastic bands in our DFT code, with starts and steps from PET-MAD (96 atoms): 1,482 s on 8 vCPUs (Intel Xeon).", "r²SCAN+rVV10 single points in our DFT code, with a search for lower electronic states and Bader charges (96 atoms): 1,577 s on 8 vCPUs (Intel Xeon).", "the phases, bands and saddle relaxed again in r²SCAN, in our DFT code, with steps from PET-MAD (96 atoms): 2,536 s on 8 vCPUs (Intel Xeon).", "r²SCAN single points in our DFT code, with a search for lower electronic states (96 atoms): 536 s on 8 vCPUs (Intel Xeon).", "the phases, bands and saddle relaxed again in PBEsol, in our DFT code, with steps from PET-MAD (96 atoms): 832 s on 8 vCPUs (Intel Xeon).", "PBEsol single points in our DFT code, with a search for lower electronic states (96 atoms): 180 s on 8 vCPUs (Intel Xeon).", "the phases, bands and saddle relaxed again in LDA, in our DFT code, with steps from PET-MAD (96 atoms): 1,720 s on 8 vCPUs (Intel Xeon).", "LDA single points in our DFT code, with a search for lower electronic states (96 atoms): 94 s on 8 vCPUs (Intel Xeon).", "HSE06 single points in our DFT code, with a search for lower electronic states (96 atoms): 31 s on one H100."]}